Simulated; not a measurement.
{"material": "amorphous Sb₃₆Ge₃₀Te₃₄", "nominal_atomic_percent": {"Ge": 30.0, "Sb": 36.0, "Te": 34.0}, "how_its_cells_were_made": "A learned potential (a NEP) cooled 6 melts of about 100 atoms (starting temperature 1200 K) at 0.7 K/ps, under 0.3 GPa, and another, PET-MAD, annealed them. VASP, in r²SCAN+rVV10 without spin, then relaxed each glass's atoms and volume at 0 K. The melts were cooled under a load, which was chosen to bring six trial glasses near their measured densities. So fast a quench leaves more disorder than a real glass has, and the composition may really crystallise or unmix.", "cell": "Number 4 of 6. One cell's values scatter about the glass's.", "atoms_in_the_cell": {"Ge": 30, "Sb": 36, "Te": 34}, "structure": {"method": "A learned potential's quench, last relaxed in r²SCAN+rVV10 by our DFT code.", "cubic_cell_side_angstrom": 14.577, "positions_angstrom": {"Ge": [[3.34, 7.31, 12.61], [6.46, 12.28, 6.12], [2.93, 2.0, 0.73], [1.31, 8.06, 11.31], [8.18, 1.1, 6.48], [9.84, 9.9, 9.3], [2.71, 9.45, 4.21], [3.62, 8.73, 1.9], [0.76, 4.84, 2.77], [9.11, 1.99, 12.99], [2.84, 6.86, 0.42], [9.14, 8.98, 3.04], [14.1, 4.16, 6.26], [5.51, 8.5, 11.97], [4.92, 7.75, 7.37], [5.55, 7.25, 2.74], [14.0, 12.2, 10.7], [12.19, 13.4, 0.24], [7.39, 9.5, 9.0], [13.01, 0.76, 8.6], [3.5, 11.36, 9.37], [0.79, 5.48, 0.38], [10.73, 3.99, 8.58], [12.67, 11.01, 14.52], [12.73, 10.4, 12.11], [0.29, 12.86, 6.65], [11.15, 11.72, 8.13], [13.06, 3.29, 8.35], [13.44, 7.02, 0.05], [10.27, 4.92, 6.34]], "Sb": [[11.67, 6.15, 4.37], [2.98, 3.32, 3.09], [13.76, 6.86, 6.25], [10.24, 5.7, 10.6], [7.12, 2.3, 2.31], [3.92, 12.98, 2.21], [5.82, 13.8, 0.2], [1.92, 14.09, 0.47], [0.12, 4.19, 10.17], [13.15, 3.66, 3.8], [0.84, 7.3, 3.92], [7.03, 10.74, 0.17], [6.94, 3.57, 9.42], [6.67, 9.6, 6.46], [10.21, 13.1, 6.02], [12.41, 4.5, 12.25], [13.1, 10.29, 4.83], [5.56, 1.65, 11.11], [5.52, 2.02, 14.52], [3.88, 5.35, 9.11], [11.22, 11.99, 3.52], [9.2, 1.88, 8.97], [1.32, 6.76, 8.96], [13.3, 7.75, 12.0], [0.39, 10.1, 0.96], [9.7, 1.8, 1.0], [10.24, 9.99, 0.73], [2.44, 2.74, 9.13], [9.93, 7.87, 13.3], [4.32, 0.34, 4.3], [6.78, 4.52, 5.06], [13.16, 8.42, 2.46], [1.33, 3.27, 13.54], [2.1, 3.46, 6.38], [13.52, 0.39, 13.1], [11.44, 1.87, 11.69]], "Te": [[3.87, 4.87, 11.92], [13.67, 10.9, 8.25], [11.3, 7.83, 8.79], [9.54, 2.86, 4.89], [8.08, 6.22, 6.91], [7.17, 14.28, 3.49], [7.01, 10.54, 3.0], [4.12, 10.37, 14.51], [11.27, 13.7, 9.89], [6.0, 10.95, 10.84], [8.2, 6.53, 2.74], [4.41, 6.35, 5.02], [1.73, 10.68, 11.39], [0.88, 14.41, 8.88], [3.64, 13.66, 12.83], [7.08, 7.83, 14.07], [12.91, 14.14, 2.64], [11.11, 5.59, 0.25], [10.25, 9.22, 5.38], [2.71, 9.22, 7.78], [0.97, 11.45, 3.43], [6.85, 7.17, 10.11], [8.0, 4.2, 12.25], [7.71, 0.0, 11.95], [13.76, 2.25, 0.64], [5.75, 2.49, 6.78], [7.05, 13.21, 8.61], [3.81, 12.65, 5.97], [12.64, 0.0, 6.08], [4.62, 14.55, 9.0], [4.72, 5.15, 1.24], [1.37, 1.27, 4.74], [10.07, 10.73, 11.79], [9.58, 13.6, 0.41]]}}, "density": {"method": "The volume that VASP's r²SCAN+rVV10 gave after the learned potential's quench.", "known_error": "It was about 4% under the measured density in 32 chalcogenide glasses and films.", "g_per_cm3": 5.84}, "thermal_conductivity": {"method": "Calculated by the harmonic theory of Allen and Feldman, in r²SCAN+rVV10 without spin, by our plane-wave PAW DFT code. That relaxed the cell's atoms again at its volume, to 0.003 eV/Å, and found its force constants by perturbation theory, at 300 eV and Γ. They were interpolated to 4×4×4 wavevectors. The long-ranged forces of the Born charges are left out in this cell, where the filled and empty levels at that k-point, which may be a defect's, lie within 0.5 eV, and the levels there are smeared by 0.05 eV. A mode's diffusivity sums its couplings to the others by the heat flux, and we gave that sum's delta function a Gaussian's standard deviation of 0.32 meV, which is four spacings of the lower half of the modes. The modes have Bose–Einstein statistics, and the structure is frozen at every temperature. Anharmonicity, the long free paths of sound waves, any electrons' heat and a film's interfaces are left out.", "known_error": "It usually reads low, and it failed its check on changes. For about 35 chalcogenide glasses and films at room temperature, it gave a median of about 0.75 of the measured value, and 0.6 to 1.15 for eight in ten. Most bulk selenides read about 0.7, as did Ge₂Sb₂Te₅, the best-measured film, while one laboratory's films and two Te-rich glasses mostly read high. It followed the changes among bulk Ge–Ga–Se glasses, but among like tellurides it did worse than assuming none. Other temperatures are unchecked, and many such glasses soften or crystallise below 600 K.", "at_300_k_w_per_m_k": 0.154, "along_x_y_and_z_at_300_k_w_per_m_k": [0.146, 0.154, 0.162], "by_temperature_w_per_m_k": {"100 K": 0.144, "150 K": 0.15, "200 K": 0.152, "250 K": 0.153, "300 K": 0.154, "400 K": 0.154, "500 K": 0.155, "600 K": 0.155}}, "run_times": ["r²SCAN+rVV10 relaxation, perturbation theory and Allen–Feldman sums in our DFT code (100 atoms): 994 s on 16 vCPUs (AMD EPYC)."]}